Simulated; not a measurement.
{"formula": "ScZrFeNi", "space_group": "F-43m", "property": "Bader charges", "method": {"name": "r²SCAN, with Bader's analysis of the density", "program": "our DFT code", "known_error": "In our tests on over 100 crystals, our DFT code's and VASP's mean charges of an element differed by 0.01 e in the median, and by about 0.3 e at most, in perchlorates, where our DFT code's match a calculation with all the electrons."}, "notes": ["A Bader charge is not an oxidation state: in a salt it's usually smaller, and in an alloy it also counts how the atoms share the space.", "Our own script averages the atoms' charges, and gives any maximum of the density on a bond between two like atoms of a non-metal or metalloid to those atoms.", "Electrons between the atoms, as in an electride, count as an atom's unless the density has a maximum there.", "The remaining notes are on the crystal's structure and ground state.", "r²SCAN puts the magnetic metals Cr, Fe and Co too low in energy beside many of their compounds, so one that has been made can seem unstable, most of all where that element is among its competing phases.", "r²SCAN can give a metal moments that are too large, or that the real one lacks, and can choose the wrong order."], "values": {"mean_charges_e": {"Sc": 1.46, "Zr": 1.28, "Fe": -1.3, "Ni": -1.44}, "mean_basin_volumes_Å3": {"Sc": 10.6, "Zr": 14.8, "Fe": 19.3, "Ni": 19.3}}, "structure": {"cell": {"a": 6.353}, "sites": [["Sc", "4a", 0, 0, 0], ["Zr", "4b", 0.5, 0.5, 0.5], ["Fe", "4c", 0.25, 0.25, 0.25], ["Ni", "4d", 0.75, 0.75, 0.75]], "relaxed_in": "r²SCAN", "starting_structure": "a calculated one from the Alexandria database"}, "ground_state": {"method": "r²SCAN", "program": "our DFT code", "energy_above_hull_meV_per_atom": 128, "magnetic_order": "ferromagnetic"}, "run_times": {"this_property": ["Our DFT code, r²SCAN single point with Bader charges (4 atoms, 3,456 k-points, spin-polarised): 1.7 min on 4 vCPUs (Intel Xeon)."]}}